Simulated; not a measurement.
{"formula": "BaAgF4", "space_group": "I4/mcm", "property": "magnetic ground state among collinear orders", "method": {"name": "r²SCAN", "program": "dft", "known_error": "On insulators without a U in our tests, it told rightly whether a magnet has a net moment or is an antiferromagnet in 124 of 135, missed measured ordered moments by 0.4 μB on average, and gave an order to 9 of 22 that really have none. Its competing phases and elements may have used one too. Put on one zero, their energies agreed within 0.13 meV per atom in nine of ten, but about one magnetic run in fifty ended in another state."}, "notes": ["The moments are spins alone, and a site's is that within a sphere whose radius is about 0.4 of its atom's shortest bond."], "caution": "Some of these results are doubtful; see the notes after them.", "structure": {"cell": {"a": 6.078, "c": 11.474}, "sites": [["Ag", "4d", 0, 0.5, 0], ["Ba", "4a", 0, 0, 0.25], ["F", "16l", 0.1766, 0.6766, 0.125]], "relaxed_in": "r²SCAN", "starting_structure": "a calculated one, made by putting other elements into a structure from the Materials Project or the Crystallography Open Database and relaxing it with the learned potential PET-OMat"}, "values": {"magnetic_order": "antiferromagnetic", "kind_of_order_is_decided_in_this_method": true, "net_moment_μB_per_formula_unit": 0.0, "site_moments_μB": {"Ag": [0.57, -0.57], "F": [0.1, -0.1]}, "list_of_orders": [{"order": "the ground state's order (spins opposed in none of the Ag–Ag pairs at 4.30 Å and all at 5.74 Å)", "energy_meV_per_magnetic_atom": -1.9}, {"order": "spins opposed in all of the Ag–Ag pairs at 4.30 Å and none at 5.74 Å", "energy_meV_per_magnetic_atom": -1.6}, {"order": "spins opposed in half of the Ag–Ag pairs at 4.30 Å and all at 5.74 Å", "energy_meV_per_magnetic_atom": -1.1}, {"order": "spins opposed in half of the Ag–Ag pairs at 4.30 Å and none at 5.74 Å", "energy_meV_per_magnetic_atom": -1.1}, {"order": "parallel spins", "energy_meV_per_magnetic_atom": 0}]}, "ground_state": {"method": "r²SCAN", "program": "dft", "energy_above_hull_meV_per_atom": 0}, "notes_on_the_results": {"notes": ["By their coarse meshes of k-points, the list's energies can be several meV off.", "Spins are parallel out to 4.30 Å, and opposed in all of the Ag–Ag pairs at 5.74 Å and in none at 6.08 Å. The spins form alternating (001) layers, 5.7 Å apart.", "This is the lowest state found from eight collinear starts. The list's distances and energies, per Ag, are from rougher runs with fewer k-points, on the structure relaxed from parallel spins. With the full k-points, and relaxed only where that promised a gain, this state lies 1.9 meV per Ag below parallel spins. Relaxing this order promised next to no gain, so its structure is the one to which the parallel start relaxed. The list leaves out further states, from −1.0 up.", "Without a U, the gap in r²SCAN of a compound with moments on an open d shell can be several times too narrow."]}}